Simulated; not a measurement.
{"material": "amorphous SiO₂/largely crystalline HfO₂ with an oxide layer of 50% Ti and 50% U", "family": "dipole layers between amorphous silica and largely crystalline hafnia", "design": {"dopant": "U", "codopant": "Ti", "share": 50}, "added_cations_1e14_per_cm2": {"Ti": 3.63, "U": 3.63}, "method": "Learned potentials made this structure. NEP89 quenched the two films, and PET-MAD relaxed them, and then, with every mass set to 25 u, melted the middle of the stack at 5000 K, held it at 3200 K for 4.5 ps, cooled it to 1400 K in 9 ps and then to 100 K, and relaxed it. r²SCAN at 500 eV (PAW, Γ point, dipole correction) then relaxed it for up to 12 steps, towards 0.12 eV/Å. Atoms tagged 0 stayed where the potentials put them, and those tagged 2 moved as one body. The undoped stacks' and crystalline oxides' values were calculated beforehand in the DFT code, with the same PAW files. A threshold shift is the vacuum step of a blank, which is the same stack with a layer of HfO₂, less this stack's.", "check_against_measurements": "This method missed its check: for six elements, differences between mean shifts were 0.32 V off, where 0.25 was allowed and predicting no change gives 0.44. That supports a large change's direction, and not its size. The other quantities are unchecked. Measured with Ti alone, in other stacks: about +0.25 V for 1 nm of its oxide (Maeng et al., Applied Physics Letters 96, 082905, 2010). No measured shift was compared for U.", "limits": "There is no silicon channel, gate metal or fixed charge, and the layer was put at the interface by hand. The potentials have no explicit long-range electrostatics. PET-MAD's energies favour large dipoles more than r²SCAN's do, so it probably exaggerates differences between layers. The slab's free faces can set its gap. The melt's height is fixed by an assumed volume for each oxide, which the added thickness mostly repeats.", "note": "This is one small glass. Its step scatters from glass to glass by 0.6 to 1.2 V, depending on the layer, so only the mean of many is a prediction. A state's shares are as the DFT code divides it among the atoms, and another division would give other shares.", "zero_of_the_shifts": "The blank only adds HfO₂ to HfO₂, which should shift nothing, yet its vacuum step lies 0.26 ± 0.05 V from that of the stack with no layer, for an unknown cause. So the zero of these shifts is unsure by about that much, and those from the blank were mostly more negative than the measured ones. This layer's mean shift is negative from the blank and positive from the stack with no layer, so the calculation doesn't show which way it moves a threshold.", "threshold_shift_of_all_cells_V": {"mean": -0.193, "standard_error": 0.068, "cells": 116, "mean_from_the_stack_with_no_layer": 0.072}, "r2SCAN": {"vacuum_step_hafnia_less_silica_eV": -1.477, "slab_gap_eV": 1.648, "highest_filled_state_shares": {"O": 0.95, "Si": 0.0, "Hf": 0.05, "U": 0.0, "Ti": 0.0}, "lowest_empty_state_shares": {"O": 0.1, "Si": 0.0, "Hf": 0.0, "U": 0.89, "Ti": 0.0}, "threshold_shift_V": 0.332, "largest_force_left_eV_per_angstrom": 0.115, "dopants": {"Ti": {"effective_coordination_number": 4.34, "oxygen_bond_angstrom": 1.87, "share_of_its_oxygens_on_Si": 0.17, "share_of_its_oxygens_on_Hf": 0.72}, "U": {"effective_coordination_number": 4.16, "oxygen_bond_angstrom": 1.996, "share_of_its_oxygens_on_Si": 0.21, "share_of_its_oxygens_on_Hf": 0.47}}, "Si_O_Si_bridges": 42, "oxygens_on_one_Si": 12, "O_O_bonds": 0}, "structure_from_the_learned_potentials": {"cell_angstrom": [10.5, 10.5, 30.0], "elements": "O O O O O O O O O Si O O Si Si O Si Si Si O O O O O O O Si O O O O O Si O O O O O O O O O O Si Si Si O Si O O O Si O O O Si Si O O Si Si Si O Si O Si Si O O Si O Si Si O Hf O O Hf Hf Hf O O Hf Hf O O O O Hf O O O O Hf Hf Hf Hf Hf O O O O Hf Hf O O O Hf O Hf O O O Hf Hf O O Hf O O Hf O Hf O O O Hf Hf O O O O O O Hf O O O O O O O O O O U O O O O O O O O Ti Ti O O O O O O U Ti O Ti U O U O O O O", "tags": "0110111011010100010100100010011100100001110011011111110100010000010011112111221212211112112211111122211222221222112122222212122111112212221211111111111111111111111111111111", "positions_angstrom": [[2.528, 2.356, 7.934], [2.599, 8.219, 11.341], [9.821, 0.838, 10.507], [9.384, 2.866, 5.661], [1.278, 0.918, 16.006], [9.391, 9.196, 18.365], [8.307, 1.052, 12.599], [5.701, 1.542, 8.319], [4.208, 2.133, 10.408], [1.626, 7.886, 10.101], [9.777, 0.232, 5.931], [0.632, 6.732, 10.66], [1.121, 2.605, 8.708], [9.865, 0.925, 12.142], [4.651, 5.591, 5.392], [5.046, 5.304, 8.546], [5.757, 1.38, 6.707], [9.863, 9.854, 9.904], [10.267, 6.33, 7.747], [10.488, 2.355, 12.498], [6.161, 8.542, 8.049], [0.676, 4.146, 8.552], [2.577, 4.084, 16.43], [8.3, 8.687, 6.38], [2.06, 7.514, 8.532], [2.782, 2.344, 6.316], [4.342, 9.333, 13.056], [6.246, 7.569, 5.606], [6.214, 5.723, 7.514], [7.989, 0.293, 16.864], [0.867, 9.315, 9.986], [9.952, 5.866, 11.326], [2.756, 3.814, 5.628], [6.211, 10.37, 6.232], [6.931, 2.134, 10.466], [10.495, 1.789, 7.867], [9.468, 9.701, 8.386], [2.093, 6.323, 6.222], [4.251, 1.66, 6.093], [5.231, 9.091, 10.464], [1.542, 2.305, 10.224], [7.094, 7.272, 10.186], [6.706, 8.83, 6.552], [8.045, 3.649, 6.248], [5.558, 9.507, 12.006], [2.692, 0.896, 12.106], [3.29, 5.213, 6.21], [8.369, 6.365, 18.092], [0.243, 10.214, 12.756], [4.741, 6.667, 9.384], [2.822, 2.247, 11.238], [5.574, 4.063, 9.391], [8.846, 9.035, 10.84], [8.82, 6.755, 12.089], [1.117, 7.121, 7.261], [6.946, 1.721, 12.029], [1.428, 1.684, 5.667], [7.371, 4.934, 5.42], [9.78, 4.975, 8.513], [10.195, 3.622, 13.429], [6.162, 5.963, 5.909], [6.855, 2.518, 6.271], [9.676, 9.382, 6.815], [8.59, 4.231, 7.688], [10.389, 1.69, 6.235], [5.781, 7.911, 9.483], [3.717, 4.89, 7.74], [0.492, 8.458, 6.57], [7.896, 7.898, 11.44], [9.261, 5.141, 10.041], [5.576, 2.465, 9.636], [8.373, 1.587, 17.755], [3.61, 8.954, 24.608], [1.878, 6.212, 16.734], [3.912, 6.647, 16.531], [6.68, 2.733, 20.68], [1.861, 2.554, 24.178], [1.862, 7.803, 24.176], [5.327, 1.125, 20.479], [7.113, 6.514, 24.545], [4.124, 2.749, 19.985], [3.61, 5.139, 23.078], [5.361, 7.802, 24.177], [3.532, 0.318, 20.931], [9.473, 2.596, 17.116], [1.431, 8.173, 17.152], [8.758, 3.683, 14.133], [0.115, 10.389, 23.077], [0.276, 2.447, 20.798], [6.161, 9.577, 15.492], [0.109, 3.704, 24.602], [5.36, 9.269, 22.789], [5.692, 5.51, 16.618], [5.482, 4.393, 20.457], [2.19, 9.63, 12.732], [3.356, 3.644, 18.332], [1.864, 6.208, 20.44], [3.936, 9.895, 16.496], [0.112, 6.515, 24.544], [3.613, 1.264, 24.551], [1.862, 4.018, 22.786], [0.831, 8.872, 19.21], [0.901, 2.774, 16.558], [8.864, 9.273, 22.785], [1.864, 1.292, 22.596], [8.865, 6.544, 22.59], [8.861, 2.552, 24.171], [0.112, 8.956, 24.602], [8.958, 6.175, 20.254], [7.108, 3.703, 24.598], [5.358, 1.29, 22.59], [7.112, 1.263, 24.542], [8.88, 2.618, 20.705], [1.735, 1.183, 20.264], [5.361, 6.541, 22.593], [7.143, 5.358, 20.951], [5.36, 2.553, 24.172], [8.861, 4.021, 22.783], [8.867, 1.293, 22.589], [0.111, 5.138, 23.076], [1.864, 6.54, 22.593], [7.112, 10.386, 23.076], [8.894, 4.149, 19.309], [3.611, 3.706, 24.604], [1.684, 2.557, 18.491], [7.11, 5.138, 23.076], [3.611, 10.388, 23.082], [2.366, 8.027, 20.135], [8.259, 8.073, 20.474], [5.208, 4.792, 18.486], [1.873, 10.44, 18.447], [6.985, 10.452, 20.94], [1.864, 9.267, 22.784], [8.863, 7.805, 24.173], [6.957, 2.359, 17.775], [3.611, 6.513, 24.548], [0.112, 1.264, 24.548], [5.359, 4.019, 22.782], [3.646, 5.192, 20.943], [7.112, 8.954, 24.602], [5.491, 0.288, 18.648], [4.544, 6.879, 13.921], [8.741, 1.145, 19.286], [2.835, 3.622, 12.132], [8.072, 8.432, 16.756], [6.475, 7.156, 15.939], [0.016, 4.904, 12.488], [3.594, 2.478, 14.367], [0.111, 5.0, 16.845], [5.312, 4.49, 14.965], [6.892, 8.691, 18.237], [2.361, 5.467, 18.558], [7.503, 4.544, 16.296], [7.952, 9.52, 19.626], [6.944, 3.506, 14.537], [0.439, 10.218, 20.734], [6.825, 8.561, 12.476], [0.099, 5.246, 21.06], [0.149, 6.969, 19.39], [6.514, 3.066, 12.828], [9.276, 8.13, 15.461], [4.608, 8.311, 15.033], [2.1, 9.901, 16.54], [4.309, 2.296, 17.152], [8.909, 4.729, 17.499], [3.045, 4.163, 14.179], [6.45, 1.887, 15.15], [5.701, 0.931, 16.777], [5.849, 0.562, 12.171], [2.381, 9.058, 14.71], [0.835, 3.46, 14.593], [2.168, 5.829, 14.6]]}, "structure_after_r2SCAN": {"cell_angstrom": [10.5, 10.5, 30.0], "elements": "O O O O O O O O O Si O O Si Si O Si Si Si O O O O O O O Si O O O O O Si O O O O O O O O O O Si Si Si O Si O O O Si O O O Si Si O O Si Si Si O Si O Si Si O O Si O Si Si O Hf O O Hf Hf Hf O O Hf Hf O O O O Hf O O O O Hf Hf Hf Hf Hf O O O O Hf Hf O O O Hf O Hf O O O Hf Hf O O Hf O O Hf O Hf O O O Hf Hf O O O O O O Hf O O O O O O O O O O U O O O O O O O O Ti Ti O O O O O O U Ti O Ti U O U O O O O", "tags": "0110111011010100010100100010011100100001110011011111110100010000010011112111221212211112112211111122211222221222112122222212122111112212221211111111111111111111111111111111", "positions_angstrom": [[2.528, 2.356, 7.934], [2.623, 8.175, 11.346], [9.854, 0.796, 10.52], [9.384, 2.866, 5.661], [1.421, 0.747, 16.002], [9.709, 8.97, 18.326], [8.353, 0.995, 12.599], [5.701, 1.542, 8.319], [4.235, 2.1, 10.419], [1.641, 7.854, 10.104], [9.777, 0.232, 5.931], [0.66, 6.694, 10.672], [1.121, 2.605, 8.708], [9.913, 0.858, 12.152], [4.651, 5.591, 5.392], [5.046, 5.304, 8.546], [5.757, 1.38, 6.707], [9.887, 9.821, 9.901], [10.267, 6.33, 7.747], [10.562, 2.275, 12.509], [6.161, 8.542, 8.049], [0.676, 4.146, 8.552], [2.769, 3.884, 16.412], [8.3, 8.687, 6.38], [2.06, 7.514, 8.532], [2.782, 2.344, 6.316], [4.411, 9.236, 13.094], [6.246, 7.569, 5.606], [6.214, 5.723, 7.514], [8.234, 0.095, 16.862], [0.889, 9.282, 9.989], [9.99, 5.812, 11.337], [2.756, 3.814, 5.628], [6.211, 10.37, 6.232], [6.94, 2.103, 10.48], [10.495, 1.789, 7.867], [9.468, 9.701, 8.386], [2.093, 6.323, 6.222], [4.251, 1.66, 6.093], [5.263, 9.066, 10.482], [1.557, 2.282, 10.22], [7.126, 7.248, 10.164], [6.706, 8.83, 6.552], [8.045, 3.649, 6.248], [5.611, 9.458, 12.022], [2.727, 0.802, 12.069], [3.29, 5.213, 6.21], [8.584, 6.167, 18.144], [0.292, 10.145, 12.772], [4.751, 6.66, 9.399], [2.837, 2.17, 11.221], [5.572, 4.056, 9.397], [8.89, 8.987, 10.84], [8.851, 6.701, 12.092], [1.117, 7.121, 7.261], [6.991, 1.666, 12.034], [1.428, 1.684, 5.667], [7.371, 4.934, 5.42], [9.78, 4.975, 8.513], [10.338, 3.552, 13.438], [6.162, 5.963, 5.909], [6.855, 2.518, 6.271], [9.676, 9.382, 6.815], [8.59, 4.231, 7.688], [10.389, 1.69, 6.235], [5.805, 7.895, 9.482], [3.717, 4.89, 7.74], [0.492, 8.458, 6.57], [7.94, 7.846, 11.424], [9.281, 5.105, 10.053], [5.592, 2.456, 9.64], [8.591, 1.377, 17.776], [3.86, 8.661, 24.605], [2.06, 5.992, 16.757], [4.078, 6.476, 16.524], [6.93, 2.445, 20.692], [2.111, 2.26, 24.175], [2.112, 7.509, 24.173], [5.565, 0.84, 20.454], [7.363, 6.22, 24.542], [4.384, 2.477, 19.945], [3.86, 4.845, 23.074], [5.611, 7.508, 24.174], [3.772, 0.058, 20.926], [9.648, 2.414, 17.108], [1.641, 7.956, 17.147], [8.915, 3.614, 14.181], [0.365, 10.095, 23.074], [0.52, 2.166, 20.813], [6.334, 9.456, 15.497], [0.359, 3.411, 24.598], [5.61, 8.975, 22.785], [5.853, 5.365, 16.669], [5.734, 4.113, 20.456], [2.232, 9.555, 12.742], [3.574, 3.4, 18.329], [2.128, 5.926, 20.443], [4.088, 9.694, 16.446], [0.362, 6.221, 24.541], [3.862, 0.971, 24.547], [2.112, 3.724, 22.783], [1.146, 8.58, 19.198], [1.067, 2.606, 16.551], [9.113, 8.979, 22.781], [2.113, 0.998, 22.593], [9.114, 6.25, 22.587], [9.111, 2.258, 24.168], [0.362, 8.662, 24.599], [9.228, 5.915, 20.281], [7.358, 3.409, 24.594], [5.608, 0.996, 22.587], [7.362, 0.969, 24.538], [9.13, 2.418, 20.732], [1.972, 0.918, 20.262], [5.611, 6.247, 22.59], [7.408, 5.072, 20.943], [5.609, 2.259, 24.168], [9.11, 3.728, 22.78], [9.117, 0.999, 22.585], [0.361, 4.844, 23.073], [2.114, 6.246, 22.59], [7.361, 10.093, 23.072], [9.141, 3.917, 19.301], [3.861, 3.412, 24.601], [1.901, 2.323, 18.459], [7.36, 4.844, 23.073], [3.861, 10.094, 23.079], [2.664, 7.74, 20.122], [8.677, 7.845, 20.519], [5.411, 4.582, 18.504], [2.111, 10.209, 18.425], [7.218, 10.174, 20.909], [2.114, 8.973, 22.781], [9.112, 7.511, 24.17], [7.155, 2.114, 17.852], [3.861, 6.22, 24.545], [0.362, 0.97, 24.545], [5.609, 3.726, 22.779], [3.882, 4.882, 20.935], [7.362, 8.66, 24.598], [5.569, 0.065, 18.566], [4.844, 6.791, 13.92], [9.017, 0.937, 19.293], [2.849, 3.514, 12.172], [8.299, 8.24, 16.845], [6.616, 7.056, 16.072], [0.08, 4.842, 12.485], [3.769, 2.332, 14.314], [0.3, 4.795, 16.861], [5.471, 4.365, 15.004], [7.214, 8.583, 18.386], [2.589, 5.212, 18.551], [7.639, 4.375, 16.352], [8.384, 9.318, 19.724], [7.105, 3.401, 14.56], [0.68, 9.93, 20.711], [6.879, 8.514, 12.467], [0.348, 4.949, 21.052], [0.428, 6.698, 19.389], [6.599, 3.009, 12.864], [9.446, 7.86, 15.533], [4.728, 8.188, 15.047], [2.224, 9.716, 16.522], [4.548, 2.16, 17.058], [9.092, 4.531, 17.507], [3.232, 4.024, 14.182], [6.659, 1.758, 15.175], [5.901, 0.741, 16.743], [5.887, 0.515, 12.207], [2.479, 8.901, 14.713], [1.008, 3.342, 14.577], [2.364, 5.688, 14.616]]}, "run_times": ["melt and quench of 2 cells with the learned potential PET-MAD, 64 runs (172 atoms): 2,239 to 7,518 s each on 4 vCPUs (AMD EPYC, Intel Xeon).", "r²SCAN relaxation, 127 runs (172 atoms): 419 to 7,161 s each on 16 vCPUs (AMD EPYC, Intel Xeon).", "HSE06 single point, 3 runs (172 atoms): 728 to 854 s each on 16 vCPUs (AMD EPYC)."]}